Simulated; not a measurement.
{"formula": "Na3IrCl7", "space_group": "Cm", "property": "orbital make-up of the electronic states", "method": {"name": "r²SCAN+rVV10, with Löwdin's projections of the states", "program": "our DFT code", "known_error": "In our tests on 61 crystals, our DFT code and VASP agreed within 0.05 eV on a centre and 1 point on a share nine times in ten, but another choice of orbitals often changes a share by 10 to 60% of itself, and typically moves a centre by 0.1 eV, or by 0.3 for an early metal's d and 0.7 for a metal's p."}, "notes": ["Our DFT code projects the states on free atoms' orbitals, made orthogonal by Löwdin's method, and our own script averages over energy, so counts and shares are approximate.", "A shell's centre is the mean energy of the middle 80% of its filled states, over all its element's atoms, and its marks are the means around their 10% and 90% points. Its count includes its share of the bonds, so a formally empty shell has one too.", "Energies are from the valence-band top, and states are counted down to −12 eV, or −17 for Cl 3p. A shell may have gaps between its marks, so its centre is a mean and needn't be a level. Weight in a distant band can pull a mark far out, and the centre too.", "The shares of the highest filled and the lowest empty state are means over any states that are degenerate with them. Those within 0.3 eV can differ, since a flatter band nearby can outweigh that state.", "The rest of the states lies in shells that aren't named, such as most elements' outer s, or in no orbital, as between the atoms. Most metals' empty p shells aren't projected on, so their neighbours' counts and shares take in part of that weight.", "These states are calculated without spin–orbit coupling, which would split Ir 5d, and could mix or swap the make-up of the band edges.", "The remaining notes are on the crystal's structure and ground state.", "The ground state's two gaps alone don't show whether spin–orbit coupling has inverted the bands.", "Without a U, the gap in r²SCAN+rVV10 of a compound with moments on an open d shell can be several times too narrow.", "The magnetic orders were compared without spin–orbit coupling, which is strong on Ir, and can change which is lowest.", "r²SCAN+rVV10 can choose the wrong magnetic order, or give one to a crystal that really has none."], "caution": "The crystal's structure or ground state is in some doubt; see the notes after the results.", "values": {"filled_shells": {"Ir 5d": {"electrons_per_atom": 7.1, "centre_eV": -3.08, "lower_mark_eV": -5.1, "upper_mark_eV": -0.3}, "Cl 3p": {"electrons_per_atom": 5.5, "centre_eV": -2.33, "lower_mark_eV": -4.7, "upper_mark_eV": -0.9}}, "shares_within_0.3_eV_of_the_valence_band_top_percent": {"Ir 5d": 52, "Cl 3p": 46, "the rest": 2}, "shares_within_0.3_eV_of_the_conduction_band_bottom_percent": {"Ir 5d": 59, "Cl 3p": 39, "the rest": 2}, "shares_of_the_highest_filled_state_percent": {"Ir 5d": 50, "Cl 3p": 49, "the rest": 1}, "shares_of_the_lowest_empty_state_percent": {"Ir 5d": 61, "Cl 3p": 35, "the rest": 4}, "other_spins_edge_below_the_valence_band_top_eV": 0.17, "other_spins_edge_above_the_conduction_band_bottom_eV": 2.26, "top_and_bottom_have_opposite_spins": false}, "structure": {"cell": {"a": 10.625, "b": 8.454, "c": 6.64, "beta": 95.69}, "sites": [["Na", "2a", 0, 0, 0], ["Na", "4b", 0.1662, 0.273, 0.4752], ["Ir", "2a", 0.6604, 0, 0.975], ["Cl", "2a", 0.0669, 0, 0.3918], ["Cl", "2a", 0.5317, 0, 0.2441], ["Cl", "2a", 0.7934, 0, 0.7066], ["Cl", "4b", 0.0326, 0.3068, 0.8083], ["Cl", "4b", 0.2872, 0.3052, 0.1307]], "relaxed_in": "r²SCAN+rVV10", "starting_structure": "a calculated one from the Alexandria database"}, "ground_state": {"method": "r²SCAN+rVV10", "program": "our DFT code", "energy_above_hull_meV_per_atom": 82, "magnetic_order": "ferromagnetic", "kind_of_order_is_decided_in_this_method": false}, "notes_on_the_results": {"notes": ["The remaining notes are on the crystal's structure and ground state.", "The magnetic order is undecided, since the lowest states are too close to rank with confidence.", "The gap depends on the order: in r²SCAN+rVV10 and on the same k-points, another state, with opposed spins and no net moment, has a gap that is 0.13 eV wider.", "Spin–orbit coupling takes the ground state's largest spin moment from 0.54 to 0.35 μB."]}, "run_times": {"this_property": ["Our DFT code, r²SCAN+rVV10 single point with density of states (11 atoms, 5×5×5 k-mesh, 9×9×9 k-mesh for the density of states, spin-polarised): 2.5 min on 16 vCPUs (Intel Xeon)."]}}